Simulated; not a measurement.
{"formula": "BaAc3Fe4O12", "space_group": "Amm2", "property": "relaxed structure and formation energy", "method": {"name": "r²SCAN+U (U = 2.5 eV on Fe)", "program": "dft", "known_error": "On oxides and halides with a U in our tests, it missed measured formation enthalpies by 0.03 eV per atom and volumes by 1% on average."}, "notes": ["The values with spin–orbit coupling rest on a further run, with no atom moved and the spins started along c. All the others leave it out.", "The hull is built from a list of measured and predicted phases of these elements, in the same method. Most of those were relaxed by a learned potential and then loosely by DFT, which in a few left the potential's cell as it was.", "The energies of the metals with a U, and of O₂, F₂ and Cl₂, each have a shift that is fitted to measured formation enthalpies.", "The states at the Fermi level are averaged over about 0.1 eV.", "A label such as Ac1 counts that element's sites, in the structure's order.", "The formation energy is relative to bcc Ba, Fe's fitted energy, fcc Ac and O₂'s fitted energy.", "Actinium has no stable isotope, so this crystal is radioactive.", "r²SCAN+U can choose the wrong magnetic order, or give one to a crystal that really has none."], "caution": "Some of these results are doubtful; see the notes after them.", "structure": {"cell": {"a": 7.913, "b": 7.887, "c": 8.065}, "sites": [["Ba", "2a", 0, 0, 0], ["Fe", "8f", 0.248, 0.2498, 0.2511], ["Ac", "2a", 0, 0, 0.5011], ["Ac", "2b", 0.5, 0, 0.0009], ["Ac", "2b", 0.5, 0, 0.503], ["O", "4c", 0.2392, 0, 0.7448], ["O", "4c", 0.2747, 0, 0.2514], ["O", "4d", 0, 0.2328, 0.256], ["O", "4e", 0.5, 0.2311, 0.7528], ["O", "8f", 0.2566, 0.2444, 0.5012]], "relaxed_in": "r²SCAN+U (U = 2.5 eV on Fe)", "before_relaxation": {"source": "a guess, made by putting other elements into another crystal's structure, and relaxing or resizing it with learned potentials", "space_group": "Pmm2", "cell": {"a": 5.599, "b": 7.895, "c": 5.617}, "sites": [["Ba", "1a", 0, 0, 0], ["Fe", "2g", 0, 0.2493, 0.4991], ["Fe", "2h", 0.5, 0.2492, 0.9993], ["Ac", "1b", 0, 0.5, 0.9985], ["Ac", "1c", 0.5, 0, 0.4991], ["Ac", "1d", 0.5, 0.5, 0.4972], ["O", "1a", 0, 0, 0.5043], ["O", "1b", 0, 0.5, 0.4894], ["O", "1c", 0.5, 0, 0.9903], ["O", "1d", 0.5, 0.5, 0.008], ["O", "4i", 0.2537, 0.2605, 0.7454], ["O", "4i", 0.2549, 0.2524, 0.2541]]}}, "values": {"formation_energy_eV_per_atom": -2.684, "energy_above_hull_meV_per_atom": 5, "band_gap_eV": 0.0, "states_at_fermi_level_per_eV_per_atom": 0.1, "unenhanced_sommerfeld_coefficient_mJ_per_K2_per_mol_of_atoms": 0.24, "density_g_per_cm3": 8.14, "volume_Å3_per_atom": 12.59, "magnetic_order": "antiferromagnetic", "kind_of_order_is_decided_in_this_method": false, "net_moment_μB_per_formula_unit": 0.0, "formation_energy_with_spin_orbit_eV_per_atom": -2.68, "band_gap_with_spin_orbit_eV": 0.0, "states_at_fermi_level_with_spin_orbit_per_eV_per_atom": 0.1, "dimensions_of_bonding": 3, "is_polar": true, "nearest_neighbours_Å": {"Fe–O": 1.97, "Ac–O": 2.69, "Ba–O": 2.76}, "neighbours": {"Ba": "12 O at 2.76 to 2.97 Å [BaO₁₂ cuboctahedron]", "Fe": "6 O at 1.97 to 2.02 Å [FeO₆ octahedron]", "Ac1 and Ac2": "12 O at 2.69 to 2.96 Å [AcO₁₂ cuboctahedron]", "Ac3": "12 O at 2.70 to 2.93 Å [AcO₁₂ cuboctahedron]", "O1, O2 and O5": "2 Fe at 1.97 to 2.02 Å (168 to 175° apart), 3 Ac at 2.69 to 2.96 Å and 1 Ba at 2.80 to 2.97 Å", "O3": "2 Fe at 1.97 Å (172° apart), 2 Ac at 2.70 and 2.94 Å and 2 Ba at 2.76 and 2.88 Å", "O4": "2 Fe at 2.00 Å (171° apart) and 4 Ac at 2.71 to 2.94 Å"}, "shortest_distances_of_other_pairs_Å": {"Ba–Fe": 3.43, "Fe–Ac": 3.44, "Fe–Fe": 3.92, "Ba–Ac": 3.94, "Ac–Ac": 3.94}, "lowest_mixture_of_other_formulas": [{"formula": "AcFeO3", "space_group": "R-3c", "share_of_atoms": 0.75, "formation_energy_eV_per_atom": -2.849, "structure_is_by_analogy": true}, {"formula": "BaFeO3", "space_group": "R3m", "share_of_atoms": 0.25, "formation_energy_eV_per_atom": -2.208}], "energy_above_that_mixture_meV_per_atom": 5}, "notes_on_the_results": {"notes": ["DFT reaches this structure both by itself and after a learned potential has taken the relaxation's first steps. No distortion of lower symmetry was looked for, except any that an order of spins or orbitals brings, so the crystal may be unstable against one.", "The crystal's relaxation began in space group Pmm2 with 20 atoms in the primitive cell, and didn't keep that symmetry.", "Through its 12 O, Ba shares faces with 8 Fe and 6 Ac, and corners with 4 Ba and 8 Ac. Through its 6 O, Fe shares faces with 2 Ba and 6 Ac, and corners with 6 Fe (Fe–O–Fe 168 to 175°). Through its 12 O, Ac1 shares faces with 4 Ba, 8 Fe and 2 Ac, and corners with 12 Ac. Through its 12 O, Ac2 shares faces with 2 Ba, 8 Fe and 4 Ac, and corners with 12 Ac. Through its 12 O, Ac3 shares faces with 8 Fe and 6 Ac, and corners with 8 Ba and 4 Ac.", "Another structure of this formula, one built by analogy with a form of SrPr₃Fe₄O₁₂, in space group Pmm2, is level with the crystal, and has nearly the same volume.", "The magnetic order is undecided, since the lowest states are too close to rank with confidence.", "Occupations of the d shells' natural orbitals, out of 1 for each spin, with U = 2.5 eV on Fe: Fe, majority 1.00 × 3, 0.98, 0.94 and minority 0.30, 0.26, 0.11 × 3.", "The electrons with a U may settle in several states, and this is the lowest that a search found in this cell.", "Its Fermi level lies about 0.6 eV below a gap of about 1.1 eV, with 2 holes between them for every 40 atoms.", "The crystal comes out as a metal with its U, which suits insulators: a U favours moments, and an order of charges or orbitals that would open a gap can be missed."]}, "run_times": {"relaxation_and_ground_state": ["The learned potential PET-OMat, first guess at the structure, which DFT may not use (20 atoms): 11 s on 4 vCPUs (AMD EPYC).", "r²SCAN+U single point, 8 runs (20 atoms): from 94 s (36 k-points, spin-polarised) to 5.5 min (120 k-points, light settings) on 4 vCPUs (Intel Xeon), summing to 19 min.", "r²SCAN+U single point, 48 runs (spin-polarised): from 29 s (40 atoms, 16 k-points, light settings) to 4.0 min (20 atoms, 350 k-points) on 16 vCPUs, summing to 79 min.", "r²SCAN+U search for the lowest filling of the orbitals, 4 runs (spin-polarised, light settings): from 49 s (40 atoms, 6 k-points) to 1.7 min (20 atoms, 12 k-points) on 4 vCPUs (Intel Xeon), summing to 5.8 min.", "r²SCAN+U relaxation, 13 runs (spin-polarised): from 3.5 min (20 atoms, 72 k-points, 5 steps) to 35 min (40 atoms, 90 k-points, 9 steps) on 16 vCPUs, summing to 4.0 h.", "r²SCAN+U single point with band energies (40 atoms, 200 k-points, bands at 146 k-points, spin-polarised): 6.5 min on 16 vCPUs (AMD EPYC).", "r²SCAN+U single point with density of states (40 atoms, 45 k-points, 360-point k-mesh for the density of states, spin-polarised): 6.5 min on 16 vCPUs (Intel Xeon).", "r²SCAN+U+SOC single point with density of states (40 atoms, 45 k-points, 360-point k-mesh for the density of states): 83 min on 16 vCPUs (Intel Xeon).", "Together these used 112 vCPU-hours."]}}